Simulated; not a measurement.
{"material": "amorphous SiO₂/largely crystalline HfO₂ with an oxide layer of 75% La and 25% Ga", "family": "dipole layers between amorphous silica and largely crystalline hafnia", "design": {"dopant": "La", "codopant": "Ga", "share": 25}, "added_cations_1e14_per_cm2": {"Ga": 1.81, "La": 5.44}, "method": "Learned potentials made this structure. NEP89 quenched the two films, and PET-MAD relaxed them, and then, with every mass set to 25 u, melted the middle of the stack at 5000 K, held it at 3200 K for 4.5 ps, cooled it to 1400 K in 9 ps and then to 100 K, and relaxed it. r²SCAN at 500 eV (PAW, Γ point, dipole correction) then relaxed it for up to 12 steps, towards 0.12 eV/Å. Atoms tagged 0 stayed where the potentials put them, and those tagged 2 moved as one body. The undoped stacks' and crystalline oxides' values were calculated beforehand in the DFT code, with the same PAW files. A threshold shift is the vacuum step of a blank, which is the same stack with a layer of HfO₂, less this stack's.", "check_against_measurements": "This method missed its check: for six elements, differences between mean shifts were 0.32 V off, where 0.25 was allowed and predicting no change gives 0.44. That supports a large change's direction, and not its size. The other quantities are unchecked. No measured shift was compared for Ga.", "limits": "There is no silicon channel, gate metal or fixed charge, and the layer was put at the interface by hand. The potentials have no explicit long-range electrostatics. PET-MAD's energies favour large dipoles more than r²SCAN's do, so it probably exaggerates differences between layers. The slab's free faces can set its gap. The melt's height is fixed by an assumed volume for each oxide, which the added thickness mostly repeats.", "note": "This is one small glass. Its step scatters from glass to glass by 0.6 to 1.2 V, depending on the layer, so only the mean of many is a prediction. A state's shares are as the DFT code divides it among the atoms, and another division would give other shares.", "zero_of_the_shifts": "The blank only adds HfO₂ to HfO₂, which should shift nothing, yet its vacuum step lies 0.26 ± 0.05 V from that of the stack with no layer, for an unknown cause. So the zero of these shifts is unsure by about that much, and those from the blank were mostly more negative than the measured ones.", "threshold_shift_of_all_cells_V": {"mean": -0.557, "standard_error": 0.062, "cells": 128, "mean_from_the_stack_with_no_layer": -0.292}, "r2SCAN": {"vacuum_step_hafnia_less_silica_eV": -1.385, "slab_gap_eV": 3.978, "highest_filled_state_shares": {"O": 0.92, "Si": 0.01, "Hf": 0.03, "La": 0.03, "Ga": 0.0}, "lowest_empty_state_shares": {"O": 0.4, "Si": 0.0, "Hf": 0.6, "La": 0.0, "Ga": 0.0}, "threshold_shift_V": -0.116, "largest_force_left_eV_per_angstrom": 0.116, "dopants": {"Ga": {"effective_coordination_number": 3.98, "oxygen_bond_angstrom": 1.853, "share_of_its_oxygens_on_Si": 0.5, "share_of_its_oxygens_on_Hf": 0.25}, "La": {"effective_coordination_number": 5.24, "oxygen_bond_angstrom": 2.415, "share_of_its_oxygens_on_Si": 0.5, "share_of_its_oxygens_on_Hf": 0.42}}, "Si_O_Si_bridges": 42, "oxygens_on_one_Si": 12, "O_O_bonds": 0}, "structure_from_the_learned_potentials": {"cell_angstrom": [10.5, 10.5, 29.0], "elements": "O Si O O O O Si O O O Si O O O Si O O Si O Si O Si O O O Si O Si Si O Si Si O O O O Si O O O O O Si O O O O O Si Si Si Si O O O O O O O O Si O O Si Si Si O O Si O Si O O Hf O Hf Hf Hf Hf O Hf O Hf Hf O O Hf O Hf O Hf O Hf O O Hf O O O Hf O Hf O O O O O O O O O O Hf O O O O O O O O O O O Hf Hf Hf O Hf O O Hf O O O O Hf O Hf O Hf O O O O La O O O O La La O O La O O La Ga O O Ga La O", "tags": "01010000100110100100010101110100001000111101111011010101101111101001001111221122122112121211222211111221222112212122211112221221111212111222212111111111111111111111", "positions_angstrom": [[2.121, 7.28, 5.086], [6.548, 9.078, 9.72], [10.264, 1.556, 7.821], [8.242, 7.311, 15.009], [2.691, 8.242, 7.575], [8.355, 8.876, 6.64], [4.831, 10.38, 5.97], [0.05, 10.174, 5.86], [7.059, 1.144, 12.669], [6.27, 8.581, 8.208], [0.687, 0.964, 6.597], [2.613, 8.565, 11.451], [1.605, 2.569, 9.583], [10.127, 7.461, 5.457], [1.314, 7.588, 11.194], [0.096, 8.623, 7.873], [5.405, 4.219, 6.236], [5.0, 5.473, 10.104], [1.073, 3.748, 7.426], [0.381, 2.865, 8.58], [3.674, 9.359, 5.391], [9.426, 3.194, 11.031], [3.021, 3.514, 5.563], [7.871, 8.173, 10.042], [0.8, 4.905, 5.102], [8.451, 5.719, 14.798], [8.521, 6.79, 12.062], [7.476, 0.712, 14.336], [0.868, 6.426, 5.67], [4.256, 4.24, 10.894], [1.425, 3.586, 5.85], [3.498, 0.993, 8.192], [4.831, 1.484, 5.495], [4.603, 10.494, 7.562], [8.992, 1.625, 11.027], [6.742, 6.724, 6.479], [9.913, 8.779, 6.41], [4.023, 2.496, 7.794], [3.394, 0.746, 9.774], [2.573, 4.46, 13.23], [8.469, 9.642, 12.014], [7.259, 5.238, 13.651], [6.857, 8.356, 6.722], [4.039, 6.727, 10.409], [1.259, 6.426, 12.272], [9.752, 3.581, 9.481], [6.34, 5.761, 10.998], [1.055, 6.288, 7.288], [3.668, 3.626, 12.346], [7.537, 5.484, 12.044], [1.317, 7.613, 8.178], [8.828, 8.204, 11.342], [0.813, 2.128, 5.447], [10.421, 8.422, 11.254], [2.126, 0.716, 7.34], [5.274, 8.943, 10.766], [1.138, 0.473, 11.185], [6.137, 9.443, 5.726], [2.995, 2.208, 11.825], [1.39, 7.084, 9.671], [4.152, 7.934, 11.478], [0.16, 3.377, 12.043], [4.833, 3.073, 13.321], [5.452, 5.758, 6.849], [7.874, 0.541, 11.405], [3.242, 7.932, 6.058], [4.287, 6.706, 6.242], [6.988, 0.131, 10.087], [4.372, 2.923, 6.251], [5.309, 5.519, 8.456], [2.175, 1.487, 10.615], [8.22, 4.146, 11.491], [3.869, 1.137, 16.73], [7.882, 5.58, 18.378], [2.608, 3.32, 21.893], [4.358, 4.735, 22.379], [4.522, 5.615, 18.193], [9.627, 2.998, 19.718], [4.358, 9.982, 22.392], [6.112, 5.847, 22.099], [6.071, 8.204, 19.76], [9.607, 3.317, 21.897], [0.858, 4.732, 22.379], [2.604, 8.536, 19.865], [7.176, 2.046, 15.161], [2.608, 0.595, 22.096], [9.557, 8.165, 19.817], [4.357, 8.608, 23.864], [0.744, 0.361, 18.414], [7.854, 3.359, 23.852], [4.485, 0.472, 18.459], [6.08, 4.249, 18.118], [9.609, 2.066, 23.481], [2.607, 8.569, 21.909], [4.354, 3.363, 23.85], [0.859, 9.98, 22.392], [5.87, 9.476, 18.238], [8.991, 0.199, 14.391], [9.524, 1.522, 18.228], [0.728, 5.734, 18.238], [7.898, 1.927, 20.084], [7.86, 4.732, 22.382], [0.858, 6.167, 23.91], [6.25, 6.862, 18.074], [4.359, 0.924, 23.909], [6.105, 3.322, 21.895], [6.106, 8.57, 21.909], [1.23, 6.666, 16.608], [7.839, 4.429, 20.115], [0.859, 0.922, 23.911], [0.861, 3.361, 23.85], [7.815, 9.611, 20.12], [2.608, 7.314, 23.488], [4.436, 4.534, 20.21], [7.864, 6.166, 23.913], [9.608, 0.589, 22.101], [6.11, 0.595, 22.099], [0.999, 7.224, 19.612], [1.152, 2.052, 19.485], [2.604, 4.718, 18.261], [0.84, 9.731, 20.297], [9.609, 5.845, 22.095], [9.606, 8.566, 21.908], [4.358, 6.168, 23.908], [6.182, 2.984, 19.761], [7.857, 9.98, 22.394], [6.108, 2.07, 23.48], [7.858, 9.756, 16.697], [2.629, 3.414, 19.834], [6.256, 1.544, 18.24], [2.64, 9.922, 18.439], [2.609, 2.071, 23.478], [7.824, 7.071, 19.996], [2.607, 5.847, 22.094], [3.747, 8.771, 15.864], [6.198, 10.181, 14.457], [7.874, 0.299, 18.392], [7.858, 0.921, 23.914], [9.61, 7.313, 23.488], [0.858, 8.608, 23.864], [6.11, 7.316, 23.49], [4.122, 7.239, 19.414], [7.854, 8.607, 23.866], [4.398, 9.666, 20.322], [9.923, 5.236, 14.272], [2.677, 7.039, 14.736], [0.955, 8.544, 14.308], [9.766, 9.482, 18.352], [4.196, 2.039, 19.707], [9.665, 4.361, 18.226], [4.602, 0.474, 12.904], [6.111, 8.376, 15.965], [0.837, 4.482, 20.263], [4.491, 7.77, 13.022], [9.921, 8.584, 16.052], [9.431, 6.903, 18.081], [1.045, 0.059, 16.447], [0.55, 0.025, 13.309], [0.713, 4.828, 12.98], [2.784, 0.402, 14.085], [7.845, 5.065, 16.181], [2.823, 10.379, 15.863], [5.853, 3.744, 15.46], [4.454, 5.718, 16.222]]}, "structure_after_r2SCAN": {"cell_angstrom": [10.5, 10.5, 29.0], "elements": "O Si O O O O Si O O O Si O O O Si O O Si O Si O Si O O O Si O Si Si O Si Si O O O O Si O O O O O Si O O O O O Si Si Si Si O O O O O O O O Si O O Si Si Si O O Si O Si O O Hf O Hf Hf Hf Hf O Hf O Hf Hf O O Hf O Hf O Hf O Hf O O Hf O O O Hf O Hf O O O O O O O O O O Hf O O O O O O O O O O O Hf Hf Hf O Hf O O Hf O O O O Hf O Hf O Hf O O O O La O O O O La La O O La O O La Ga O O Ga La O", "tags": "01010000100110100100010101110100001000111101111011010101101111101001001111221122122112121211222211111221222112212122211112221221111212111222212111111111111111111111", "positions_angstrom": [[2.121, 7.28, 5.086], [6.628, 9.117, 9.683], [10.264, 1.556, 7.821], [8.329, 7.389, 14.817], [2.691, 8.242, 7.575], [8.355, 8.876, 6.64], [4.831, 10.38, 5.97], [0.05, 10.174, 5.86], [7.197, 1.255, 12.545], [6.27, 8.581, 8.208], [0.687, 0.964, 6.597], [2.712, 8.628, 11.416], [1.606, 2.563, 9.568], [10.127, 7.461, 5.457], [1.384, 7.688, 11.18], [0.096, 8.623, 7.873], [5.405, 4.219, 6.236], [5.02, 5.512, 10.082], [1.073, 3.748, 7.426], [0.381, 2.865, 8.58], [3.674, 9.359, 5.391], [9.468, 3.218, 10.99], [3.021, 3.514, 5.563], [7.95, 8.2, 9.948], [0.8, 4.905, 5.102], [8.515, 5.792, 14.664], [8.621, 6.769, 11.928], [7.593, 0.814, 14.21], [0.868, 6.426, 5.67], [4.24, 4.301, 10.851], [1.425, 3.586, 5.85], [3.498, 0.993, 8.192], [4.831, 1.484, 5.495], [4.603, 10.494, 7.562], [9.135, 1.622, 10.941], [6.742, 6.724, 6.479], [9.913, 8.779, 6.41], [4.023, 2.496, 7.794], [3.422, 0.76, 9.778], [2.603, 4.501, 13.191], [8.445, 9.625, 11.95], [7.318, 5.287, 13.556], [6.857, 8.356, 6.722], [4.107, 6.802, 10.351], [1.354, 6.533, 12.277], [9.771, 3.639, 9.445], [6.373, 5.784, 10.95], [1.055, 6.288, 7.288], [3.69, 3.68, 12.297], [7.595, 5.495, 11.949], [1.317, 7.613, 8.178], [8.898, 8.222, 11.262], [0.813, 2.128, 5.447], [10.475, 8.48, 11.178], [2.126, 0.716, 7.34], [5.362, 9.02, 10.74], [1.178, 0.479, 11.19], [6.137, 9.443, 5.726], [2.994, 2.271, 11.792], [1.446, 7.111, 9.675], [4.241, 7.991, 11.425], [0.198, 3.447, 11.999], [4.899, 3.141, 13.217], [5.452, 5.758, 6.849], [7.995, 0.559, 11.317], [3.242, 7.932, 6.058], [4.287, 6.706, 6.242], [7.082, 0.18, 10.001], [4.372, 2.923, 6.251], [5.309, 5.519, 8.456], [2.193, 1.5, 10.604], [8.217, 4.112, 11.432], [4.034, 1.336, 16.543], [8.025, 5.706, 18.163], [2.763, 3.441, 21.646], [4.513, 4.855, 22.132], [4.658, 5.761, 17.985], [9.783, 3.117, 19.469], [4.513, 10.103, 22.145], [6.267, 5.967, 21.851], [6.224, 8.344, 19.519], [9.762, 3.438, 21.65], [1.013, 4.853, 22.132], [2.749, 8.685, 19.618], [7.334, 2.145, 15.048], [2.763, 0.715, 21.849], [9.708, 8.305, 19.569], [4.512, 8.729, 23.617], [0.89, 0.507, 18.148], [8.009, 3.48, 23.604], [4.648, 0.616, 18.252], [6.188, 4.376, 17.916], [9.764, 2.187, 23.234], [2.762, 8.689, 21.662], [4.509, 3.483, 23.602], [1.014, 10.101, 22.145], [6.015, 9.614, 18.003], [9.102, 0.286, 14.235], [9.668, 1.653, 17.974], [0.871, 5.854, 18.016], [8.062, 2.054, 19.848], [8.015, 4.853, 22.135], [1.012, 6.287, 23.662], [6.392, 6.991, 17.879], [4.514, 1.044, 23.662], [6.26, 3.443, 21.648], [6.26, 8.691, 21.662], [1.34, 6.786, 16.389], [7.983, 4.551, 19.888], [1.014, 1.043, 23.663], [1.016, 3.482, 23.602], [7.973, 9.741, 19.87], [2.763, 7.434, 23.241], [4.568, 4.677, 19.981], [8.018, 6.287, 23.665], [9.763, 0.71, 21.854], [6.265, 0.716, 21.851], [1.161, 7.369, 19.358], [1.304, 2.193, 19.219], [2.748, 4.843, 18.02], [0.993, 9.88, 20.046], [9.764, 5.965, 21.847], [9.761, 8.687, 21.66], [4.513, 6.288, 23.661], [6.336, 3.105, 19.536], [8.012, 10.101, 22.147], [6.263, 2.191, 23.232], [7.982, 9.854, 16.468], [2.781, 3.544, 19.591], [6.409, 1.677, 18.022], [2.791, 10.069, 18.184], [2.764, 2.192, 23.231], [7.978, 7.208, 19.782], [2.762, 5.968, 21.846], [3.88, 8.877, 15.754], [6.298, 10.302, 14.298], [8.024, 0.42, 18.128], [8.013, 1.042, 23.667], [9.765, 7.434, 23.241], [1.013, 8.729, 23.617], [6.265, 7.436, 23.243], [4.255, 7.39, 19.179], [8.008, 8.727, 23.618], [4.545, 9.81, 20.08], [9.985, 5.29, 14.189], [2.792, 7.174, 14.554], [1.101, 8.763, 14.157], [9.93, 9.618, 18.093], [4.35, 2.176, 19.496], [9.814, 4.485, 18.0], [4.782, 0.582, 12.65], [6.209, 8.444, 15.738], [0.993, 4.614, 20.023], [4.635, 7.772, 12.946], [10.027, 8.663, 15.824], [9.573, 7.025, 17.87], [1.217, 0.279, 16.182], [0.757, 0.372, 13.396], [0.768, 4.917, 12.907], [3.065, 0.505, 13.942], [7.926, 5.172, 16.055], [3.033, 10.512, 15.718], [5.918, 3.775, 15.35], [4.601, 5.87, 16.017]]}, "run_times": ["melt and quench of 2 cells with the learned potential PET-MAD, 64 runs (164 atoms): 2,234 to 7,259 s each on 4 vCPUs (AMD EPYC, Intel Xeon).", "r²SCAN relaxation, 128 runs (164 atoms): 120 to 1,363 s each on 16 vCPUs (AMD EPYC, Intel Xeon).", "HSE06 single point, 4 runs (164 atoms): 431 to 812 s each on 16 vCPUs (AMD EPYC, Intel Xeon)."]}